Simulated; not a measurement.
{"formula": "LiBeAs", "space_group": "P4/nmm", "property": "effective masses", "method": {"name": "r²SCAN without spin–orbit coupling or phonons, as the bare bands' conductivity masses, averaged over each edge's carriers at 300 K", "program": "The DFT code and BoltzTraP2 26.3.1", "known_error": "In our tests against HSE06 with spin–orbit coupling, r²SCAN's mean masses were 8% off for the electrons of 12 semiconductors and 13% off for the holes of nine, which were mostly too light."}, "notes": ["A carrier's mass is the harmonic mean over directions.", "The distance to the next band is the least at one k-point, among the states within 0.1 eV of the edge.", "Coordinates of k are in the reciprocal axes of the conventional cell.", "The remaining notes are on the crystal's structure and ground state.", "The gap in r²SCAN is typically 20 to 30% too narrow, by our tests."], "caution": "The crystal's structure or ground state is in some doubt; see the notes after the results.", "values": {"electron_mass_mₑ": 0.33, "electron_masses_by_direction_mₑ": {"in the ab plane": 0.23, "along c": 2.5}, "electron_density_of_states_mass_mₑ": 0.51, "effective_density_of_conduction_states_at_300_K_per_cm3": 9e+18, "conduction_bottom_at": "Z", "distance_to_the_next_conduction_band_eV": 1.03, "hole_mass_mₑ": 0.32, "hole_masses_by_direction_mₑ": {"in the ab plane": 0.25, "along c": 0.83}, "hole_density_of_states_mass_mₑ": 1.8, "effective_density_of_valence_states_at_300_K_per_cm3": 6.2e+19, "valence_top_at": "near k = (0.14, 0, 0)", "distance_to_the_next_valence_band_eV": 0.0}, "structure": {"origin_choice": 2, "cell": {"a": 3.738, "c": 6.193}, "sites": [["Li", "2c", 0.25, 0.25, 0.3494], ["Be", "2a", 0.75, 0.25, 0], ["As", "2c", 0.25, 0.25, 0.7776]], "relaxed_in": "r²SCAN", "starting_structure": "a measured one from the Crystallography Open Database"}, "ground_state": {"method": "r²SCAN", "program": "dft", "energy_above_hull_meV_per_atom": 0, "magnetic_order": "none"}, "notes_on_the_results": {"notes": ["The remaining notes are on the crystal's structure and ground state.", "Learned potentials relaxed some other structures of this formula and put them higher, and DFT didn't calculate them, so one may still be lower."]}, "run_times": {"this_property": ["r²SCAN single point with band energies, 7 runs (6 atoms, 100 k-points): from 5 s (bands at 1 k-point) to 8 s (bands at 320 k-points) on 4 vCPUs (AMD EPYC), summing to 47 s.", "BoltzTraP2, band interpolation and Boltzmann transport (6 atoms, 4 bands, 774 irreducible k-points): 32 s on 4 vCPUs (Intel Xeon).", "Together these used 5.3 vCPU-minutes."]}}